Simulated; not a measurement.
{"material": "amorphous Hf₄₁Zr₃₉Al₂₀ oxide", "nominal_atomic_percent": {"Al": 6.9, "Hf": 14.14, "O": 65.52, "Zr": 13.45}, "how_its_cells_were_made": "The learned potential PET-MAD-S 1.6 cooled 6 melts of about 100 atoms (starting temperature 3900 to 4400 K) at 85 to 280 K/ps, with its pressure corrected to DFT's, to 45% of their starting temperature, and then to 300 K in a few ps. VASP, in r²SCAN+rVV10 without spin, then relaxed each glass's atoms and volume at 0 K. Springs kept the hot anions from pairing. So fast a quench leaves more disorder than a real glass has, and the composition may really crystallise or unmix.", "cell": "Number 5 of 6. One cell's values scatter about the glass's.", "atoms_in_the_cell": {"Al": 6, "Hf": 14, "O": 65, "Zr": 14}, "structure": {"method": "A learned potential's quench, last relaxed in r²SCAN+rVV10 by our DFT code.", "cubic_cell_side_angstrom": 10.543, "positions_angstrom": {"Al": [[10.31, 0.22, 8.1], [8.93, 3.99, 4.07], [4.09, 3.22, 8.84], [5.65, 9.99, 7.48], [7.31, 6.09, 5.44], [4.94, 7.4, 4.55]], "Hf": [[3.07, 0.52, 8.88], [7.18, 1.37, 9.44], [9.13, 4.06, 1.18], [8.41, 0.83, 5.92], [8.27, 8.61, 7.62], [6.88, 4.82, 8.95], [6.27, 3.16, 6.11], [4.33, 6.52, 7.52], [4.96, 0.62, 4.22], [1.08, 6.95, 1.7], [9.39, 3.63, 7.36], [7.39, 8.49, 2.47], [2.51, 2.69, 5.84], [2.38, 5.78, 4.87]], "O": [[9.23, 0.79, 4.06], [4.48, 2.63, 5.17], [6.97, 9.64, 8.93], [0.95, 1.07, 2.08], [7.09, 9.78, 6.39], [5.73, 6.75, 6.08], [1.76, 8.83, 2.58], [6.44, 4.63, 4.74], [7.89, 7.96, 0.58], [9.9, 5.26, 8.5], [0.86, 6.43, 6.27], [5.25, 4.09, 7.68], [0.88, 3.72, 6.92], [3.04, 4.59, 9.31], [3.19, 2.04, 10.19], [7.97, 5.2, 0.04], [9.85, 5.98, 1.4], [8.2, 3.19, 8.97], [4.3, 9.03, 3.9], [2.03, 9.75, 7.59], [10.27, 3.64, 2.98], [4.97, 8.42, 8.12], [3.09, 9.63, 10.36], [3.38, 7.52, 5.67], [3.15, 2.22, 7.68], [7.58, 6.96, 8.76], [0.74, 9.11, 4.92], [0.95, 6.48, 9.96], [4.12, 5.93, 3.78], [6.61, 7.23, 3.79], [10.04, 8.36, 8.68], [2.57, 7.16, 8.27], [9.6, 9.86, 6.74], [9.93, 1.66, 7.18], [7.58, 4.81, 7.0], [6.74, 1.51, 4.8], [0.93, 6.5, 3.68], [8.91, 5.63, 4.58], [9.28, 8.38, 3.34], [2.36, 0.89, 4.97], [3.08, 5.0, 6.61], [3.03, 7.24, 0.92], [6.61, 10.2, 3.18], [5.08, 0.65, 8.76], [5.5, 8.47, 1.29], [9.01, 0.5, 9.32], [8.42, 2.15, 0.76], [2.11, 3.83, 4.2], [6.39, 0.74, 0.71], [5.72, 2.26, 2.72], [0.95, 0.35, 9.44], [5.2, 6.17, 9.44], [0.28, 3.06, 0.49], [1.88, 5.04, 1.53], [8.6, 3.03, 5.51], [5.52, 5.41, 1.43], [0.23, 8.47, 0.59], [3.75, 3.53, 1.84], [5.62, 3.13, 9.95], [3.87, 0.54, 2.35], [7.03, 1.68, 7.34], [7.79, 3.68, 2.73], [9.05, 10.44, 1.72], [4.51, 10.4, 6.13], [8.39, 7.37, 6.13]], "Zr": [[10.1, 7.32, 5.0], [7.65, 1.32, 2.58], [1.38, 5.42, 8.09], [10.2, 1.07, 0.42], [5.45, 4.34, 3.02], [2.59, 9.47, 5.68], [0.06, 10.02, 3.14], [4.72, 1.81, 0.98], [9.36, 6.83, 10.11], [1.57, 3.17, 2.23], [1.48, 8.45, 9.47], [3.6, 9.11, 1.84], [3.7, 5.36, 0.56], [6.13, 8.05, 9.95]]}}, "density": {"method": "The volume that VASP's r²SCAN+rVV10 gave after the learned potential's quench.", "known_error": "It was 4% from the measured density (root mean square) in 45 oxide glasses and dense films.", "g_per_cm3": 7.05}, "thermal_conductivity": {"method": "Calculated by the harmonic theory of Allen and Feldman, in r²SCAN+rVV10 without spin, by our plane-wave PAW DFT code. That relaxed the cell's atoms again at its volume, to 0.003 eV/Å, and found its force constants by perturbation theory, at 500 eV and Γ. They were interpolated to 4×4×4 wavevectors, with the long-ranged forces of the Born charges. A mode's diffusivity sums its couplings to the others by the heat flux, and we gave that sum's delta function a Gaussian's standard deviation of 1.2 meV, which is four spacings of the lower half of the modes. The modes have Bose–Einstein statistics, and the structure is frozen at every temperature. Anharmonicity, the long free paths of sound waves, any electrons' heat and a film's interfaces are left out.", "known_error": "It usually reads low, and it failed its check on films. For about 55 bulk oxide glasses at room temperature, it gave a median 0.8 of the measured value, and 0.65 to 1.1 for eight in ten. About a quarter of those were measured as diffusivities, which we multiplied by our own heat capacities. For 19 oxide and nitride films the median was 0.8 too, but that range was 0.5 to 1.6, and it predicted the changes between one laboratory's films no better than assuming none. In–Zn and In–Ga–Zn oxides read 0.45 to 0.75, and no oxide of Hf or Zr could be checked. Other temperatures are nearly unchecked, and the cold values can be much lower still, as Si₃N₄'s was at 100 K.", "at_300_k_w_per_m_k": 0.935, "along_x_y_and_z_at_300_k_w_per_m_k": [0.967, 0.896, 0.942], "by_temperature_w_per_m_k": {"100 K": 0.421, "150 K": 0.61, "200 K": 0.754, "250 K": 0.859, "300 K": 0.935, "400 K": 1.03, "500 K": 1.08, "600 K": 1.11}}, "dielectric_response": {"method": "Perturbation theory in r²SCAN+rVV10 by our DFT code, on a shifted 2×2×2 mesh, with the ions' part from the harmonic modes at Γ. One soft mode can dominate that part in a cell.", "known_error": "These weren't themselves checked against measurements. In 356 oxide cells both constants were a median 2% above those of a method in VASP, whose static constant erred by about 25% against measured oxides. That one was 1.6 to 1.8 times too high for five of nine films with much La or Zr, and only 0.4 to 0.6 of the four highest measured constants, those of Nb₂O₅, SrTa₂O₆, LaLuO₃ and a bismuth borate.", "electronic_dielectric_constant": 4.38, "static_dielectric_constant": 20.9, "mean_born_charges_e": {"Al": 3.09, "Hf": 5.0, "O": -2.46, "Zr": 5.1}}, "notes_on_the_results": {"remarks": ["1 of the 6 melts showed Bragg peaks at first, and ended amorphous only when cooled again, faster."]}, "run_times": ["r²SCAN+rVV10 relaxation, perturbation theory with a field and Allen–Feldman sums in our DFT code (99 atoms): 658 s on 16 vCPUs (AMD EPYC)."]}